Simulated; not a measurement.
{"title": "H₂O breaking the last Si–Ge back bond of (*Ge)SiHF₂, on Ge(111), with one H on each top Ge atom", "sort": "cleavage of the last back bond", "process": "chemical etching, by neutral molecules or atoms in a vacuum, with no ions, light or solvent", "equation": "(*Ge)SiHF₂ + H₂O(g) → *GeH + SiHF₂(OH)(g)", "notation": "A star marks an atom that is bound to the rest of the solid, a dot a dangling bond, and (g) one molecule or atom in the gas.", "surface": "Ge(111), with one H on each top Ge atom. In place of one H, a further Si atom with H, F and F was bound to the surface.", "molecules": ["H₂O, water"], "series": [{"series": "A molecule breaks one of a surface atom's bonds (the proton's relay: none; the surface: Ge(111), with one H on each top Ge atom; the site: 1; the bond: to *Ge (a back bond); the atom's end groups: HF₂; the atom's bonds to the solid: 1; the added atom: Si)", "what_changes": "the etchant", "here": "H₂O"}, {"series": "A molecule breaks one of a surface atom's bonds (the etchant: H₂O; the proton's relay: none; the surface: Ge(111), with one H on each top Ge atom; the site: 1; the bond: to *Ge (a back bond); the atom's bonds to the solid: 1; the added atom: Si)", "what_changes": "the atom's end groups", "here": "HF₂"}], "method": {"slab": "The slab was cut from the bulk crystal, with 3 bilayers and an H-capped back. The lowest bilayer and its H are held. For this record DFT relaxed all but the 27 held atoms of the slab's 75 (Ge₅₄SiH₁₈F₂), in a periodic cell of 12.00 by 12.00 Å at 120° (1.25 nm²) that is 27.5 Å high. The cell's sides and the held atoms' places were set beforehand, with our DFT code, another plane-wave PAW code.", "dft": "Plane-wave PAW DFT in VASP 6.6.1, with a cutoff of 500 eV, a 2×2 mesh of k-points shifted from Γ by 0.5 and 0.5 of a step, Gaussian smearing of 0.01 eV and a dipole correction. Each gas is one molecule in a box, at the same cutoff. The PAW datasets are VASP's F_GW_new, Ge_GW, Ge_d, H_GW, O_GW_new and Si, whose projectors are applied in real space on slabs. Of an element's two, the one with the d shell as valence is for its atoms in the bonds that the search named, those that leave, those bound to N, O or F before the step, and a gas's. Structures were converged on r²SCAN+rVV10's own forces, to 0.03 eV/Å unless a doubt says otherwise, by our optimiser, in which a learned potential only chooses the next point. Each energy is then a single point from a fresh start, with its total moment held at a whole number. Where a closed shell on a slab had orbitals that polarise easily, or a narrow gap, a start with opposed moments was tried too, and a triplet if that won, if the gap was narrow or, in r²SCAN+rVV10, if one atom had filled and empty levels close together. A molecule with a small gap was tried at other total moments. Other methods began from r²SCAN+rVV10's moments, and on a slab kept an open shell's total. The lowest state is given, and that search can miss a lower one. The values in HSE06-D3(BJ), rev-vdW-DF2 and RPBE are such single points on r²SCAN+rVV10's structures, and not those methods' own minima or saddles. RPBE has no dispersion term, so can put a state that dispersion binds, as it does a large adsorbed molecule, far too high. Short launches in RPBE start each run, seed its spins, and print the charges of r²SCAN+rVV10's orbitals, which they then hold still. Their energies and forces, of which VASP can warn, aren't used. HSE06's exact exchange is on VASP's coarser grid (PRECFOCK = Fast), which by an estimate puts about 1% of such cases off by 0.02 to 0.05 eV, or over 10% of a small value.", "search": "Paths were searched with the potential PET-MAD (PET-MAD-S 1.6, learned from r²SCAN without spin), with D3(BJ) added. From 1 choice of reacting atoms it relaxed 112 poses with the bonds half made, tried to climb from 19 of them to saddles, and drove the bonds from 10 other starts, and found 25 paths, repeats included. 6 of the lowest paths were then tried in DFT. The record gives one that runs downhill from the gas if there is one, and otherwise the lowest, preferring those without side reactions. Each saddle has a negative curvature in DFT, and was followed down on both sides. A lower path, or another reaction altogether, may exist. Any barrier between the gas and the path's start wasn't searched for in DFT. Beside those counts, a second search from 35 new starts, with another learned potential, offered DFT two further paths. The lowest product was also sought by a second search, from new starts.", "clusters": "A value “on a cluster” is the slab's in HSE06-D3(BJ), plus the named method's less HSE06-D3(BJ)'s on H12F2Ge4OSi, which is cut from each structure around the reacting atoms, with H on its 9 cut bonds. A gas is its own cluster. Those runs are PySCF's, all-electron and scalar-relativistic (X2C), with density fitting and no counterpoise correction. The functionals are in x2c-TZVPPall with added diffuse functions, and the VV10 and rVV10 terms are evaluated on densities that were converged without them. CCSD(T) is on restricted Hartree–Fock orbitals in x2c-TZVPPall, with a frozen core, and without the empty natural orbitals that MP2 and HSE06 hardly fill. MP2 adds those orbitals and the step to x2c-QZVPPall with diffuse functions, without extrapolating. Whatever the cluster leaves out, such as most of a molecule's binding by dispersion, stays the hybrid's. As a test of the cut, the change from r²SCAN+rVV10 to HSE06-D3(BJ) in the barrier differs by 0.01 eV between cluster and slab, or 1% of that value. In six steps of deposition, ωB97M-V's values on a cluster lay a mean 0.07 eV (6%) from its values on the whole slab in our DFT code, mostly binding more, and 0.19 eV (25%) for one adsorption.", "zero_point_terms": "They are harmonic, from the vibrations of 11 atoms at and around the reacting bonds, with all the others held. DFT's are from central differences of 0.03 Å, which soften the turning of an X–H, so that a free H₂'s or HF's reads up to about 200i cm⁻¹. "}, "known_errors": ["Where 17 saddles from the same search were set against experiments, mostly for small molecules on silicon and metals, r²SCAN+rVV10's energy from the gas was off by 0.38 eV on average (70% of their mean size), and too low in 16. Against seven measured activation energies of eliminations from silanes, halodisilanes and germanes in the gas, r²SCAN+rVV10 with zero-point terms was off by 0.18 eV on average (8%), and missed our mark on the changes between like reactions (0.28 eV off, or about 100% of their mean size). On those molecules ωB97M-V (7%) and CCSD(T) (5%) met our marks. The highest step of one atom's removal didn't predict the measured activation energies of eight whole etches of Si and SiO₂, and missed our mark. Three of those, all by halogens or their atoms, had a stage for which no path to a stable product was found, and the other five were off by 0.8 eV on average (about 80%). These checks, and any counts of repeated searches, are from calculations in our DFT code, another code. The quickest 26 of 28 steps that were searched afresh in both codes had the same sort of outcome, though in one a search found only a part of the path. Their r²SCAN+rVV10 barriers and other energies differed by a mean 0.018 eV (under 2%), and by at most 0.05 eV but for two reaction energies (0.13 and 0.28 eV), whose searches probably found different products. The other 2 weren't compared.", "In a random 44 steps with a whole barrier, a harder search from another seed moved that by a mean 0.04 eV (3%), and lowered no highest saddle by over 0.05 eV, but in two it found only a barrier 0.3 or 0.5 eV (5 or 48%) higher. Of eight with a partial or stray path, it lowered one by 1.05 eV (75% of those barriers' mean). Of 11 with no barrier, it gave a saddle in one. ", "Energies are electronic ones, extrapolated to no smearing, with no zero-point, thermal or entropy terms and no spin–orbit coupling. They hold for this slab and coverage, and the slab's size wasn't varied for this case."], "reacting_bonds": {"mechanism_searched": "The reacting Si atom gains OH, and the Ge atom from which it parts gains H.", "site_and_mechanism": "directly", "bonds_to_form": ["Si72–O76", "Ge46–H77"], "bonds_to_break": ["O76–H77", "Si72–Ge46"]}, "outcome": "One saddle was found on the path.", "values": [{"quantity": "barrier", "definition": "The energy of the saddle less that of the adsorbed complex. The path itself starts 0.14 eV above the latter, and no barrier between those two was calculated.", "eV": {"r²SCAN+rVV10": 1.1, "CCSD(T) on a cluster": 1.24, "HSE06-D3(BJ)": 1.15, "rev-vdW-DF2": 1.01, "RPBE": 1.01, "ωB97M-V on a cluster": 1.23}, "agreement": "The slab's 3 methods with dispersion span 0.14 eV, or 13% of r²SCAN+rVV10's value.", "zero_point_term_to_add_eV": {"r²SCAN+rVV10": -0.04}}, {"quantity": "saddle's energy from the gas", "definition": "The energy of the saddle less that of the reactants apart. It's negative where the saddle lies below the gas's level.", "eV": {"r²SCAN+rVV10": 0.82, "CCSD(T) on a cluster": 1.06, "HSE06-D3(BJ)": 0.94, "rev-vdW-DF2": 0.79, "RPBE": 1.18, "ωB97M-V on a cluster": 0.98}, "agreement": "The slab's 3 methods with dispersion agree on the sign, and span 0.15 eV, or 18% of r²SCAN+rVV10's value. RPBE, without dispersion, has the same sign as r²SCAN+rVV10.", "zero_point_term_to_add_eV": {"r²SCAN+rVV10": 0.05}}, {"quantity": "reverse barrier", "definition": "The energy of the saddle less that of the path's end.", "eV": {"r²SCAN+rVV10": 1.9, "CCSD(T) on a cluster": 2.14, "HSE06-D3(BJ)": 1.86, "rev-vdW-DF2": 1.72, "RPBE": 1.98, "ωB97M-V on a cluster": 2.06}, "agreement": "The slab's 3 methods with dispersion span 0.18 eV, or 9% of r²SCAN+rVV10's value.", "zero_point_term_to_add_eV": {"r²SCAN+rVV10": 0.04}}, {"quantity": "largest rise", "definition": "Each method's own largest rise from one state to a later one, between the reactants and the products, among the states that it calculated. In r²SCAN+rVV10 it's from the adsorbed complex to the saddle.", "eV": {"r²SCAN+rVV10": 1.1, "CCSD(T) on a cluster": 1.24, "HSE06-D3(BJ)": 1.15, "rev-vdW-DF2": 1.01, "RPBE": 1.18, "ωB97M-V on a cluster": 1.23}, "agreement": "The slab's 3 methods with dispersion span 0.14 eV, or 13% of r²SCAN+rVV10's value.", "zero_point_term_to_add_eV": {"r²SCAN+rVV10": -0.04}}, {"quantity": "adsorption energy", "definition": "The energy of the adsorbed complex less that of the reactants apart. It's negative where the gas binds, before it reacts. Only places near the reacting sites were searched.", "eV": {"r²SCAN+rVV10": -0.28, "CCSD(T) on a cluster": -0.19, "HSE06-D3(BJ)": -0.21, "rev-vdW-DF2": -0.23, "RPBE": 0.17, "ωB97M-V on a cluster": -0.25}, "agreement": "The slab's 3 methods with dispersion agree on the sign, and span 0.07 eV, or 25% of r²SCAN+rVV10's value. RPBE, without dispersion, has the opposite sign to r²SCAN+rVV10.", "zero_point_term_to_add_eV": {"r²SCAN+rVV10": 0.08}}, {"quantity": "reaction energy", "definition": "The energy of the products apart less that of the reactants apart. It's negative where the step releases energy. The surface after was relaxed from this path's end, and may not be in its lowest form.", "eV": {"r²SCAN+rVV10": -0.9, "CCSD(T) on a cluster": -0.88, "HSE06-D3(BJ)": -0.69, "rev-vdW-DF2": -0.76, "RPBE": -0.93, "ωB97M-V on a cluster": -0.87}, "agreement": "The slab's 3 methods with dispersion agree on the sign, and span 0.21 eV, or 23% of r²SCAN+rVV10's value. RPBE, without dispersion, has the same sign as r²SCAN+rVV10.", "zero_point_term_to_add_eV": {"r²SCAN+rVV10": -0.02}}, {"quantity": "reaction energy before anything leaves", "definition": "The energy of the path's end less that of the reactants apart.", "eV": {"r²SCAN+rVV10": -1.08, "CCSD(T) on a cluster": -1.08, "HSE06-D3(BJ)": -0.92, "rev-vdW-DF2": -0.93, "RPBE": -0.81, "ωB97M-V on a cluster": -1.08}, "agreement": "The slab's 3 methods with dispersion agree on the sign, and span 0.16 eV, or 15% of r²SCAN+rVV10's value. RPBE, without dispersion, has the same sign as r²SCAN+rVV10.", "zero_point_term_to_add_eV": {"r²SCAN+rVV10": 0.0}}, {"quantity": "desorption energy of what leaves", "definition": "The energy of the products apart less that of the path's end. It includes the surface's relaxation afterwards, and no barrier to it was searched for.", "eV": {"r²SCAN+rVV10": 0.18, "CCSD(T) on a cluster": 0.2, "HSE06-D3(BJ)": 0.24, "rev-vdW-DF2": 0.17, "RPBE": -0.13, "ωB97M-V on a cluster": 0.21}, "agreement": "The slab's 3 methods with dispersion agree on the sign, and span 0.07 eV, or 39% of r²SCAN+rVV10's value. RPBE, without dispersion, has the opposite sign to r²SCAN+rVV10.", "zero_point_term_to_add_eV": {"r²SCAN+rVV10": -0.02}}], "rate_constants": {"about": "log₁₀ of rates in s⁻¹ over one saddle at one site, by harmonic transition-state theory. Each takes its method's energies, and r²SCAN+rVV10's quantum vibrations of the atoms that the zero-point terms cover, with those under 50 cm⁻¹ raised to that. The spread is that of the methods with dispersion. It isn't the whole error, since tunnelling, other paths, anharmonic motion and the other atoms' entropy are left out. None is given where a barrier is too low for the theory, or from a molecule that the method binds by under 3kT. They haven't been checked against measurements, and aren't rates of growth or etching.", "tables": [{"of": "From the gas over the saddle. It's for a free site and an ideal gas at 1 Torr, and holds while adsorbed molecules mostly desorb again. None is given where they would mostly fill the site.", "rates": [{"celsius": 25, "log10_per_second": {"r²SCAN+rVV10": -12.5, "CCSD(T) on a cluster": -16.5, "HSE06-D3(BJ)": -14.5, "rev-vdW-DF2": -11.9, "RPBE": -18.6, "ωB97M-V on a cluster": -15.2}, "spread_in_decades": 4.6}, {"celsius": 250, "log10_per_second": {"r²SCAN+rVV10": -6.5, "CCSD(T) on a cluster": -8.7, "HSE06-D3(BJ)": -7.6, "rev-vdW-DF2": -6.2, "RPBE": -9.9, "ωB97M-V on a cluster": -8.0}, "spread_in_decades": 2.5}, {"celsius": 600, "log10_per_second": {"r²SCAN+rVV10": -3.2, "CCSD(T) on a cluster": -4.5, "HSE06-D3(BJ)": -3.8, "rev-vdW-DF2": -3.0, "RPBE": -5.2, "ωB97M-V on a cluster": -4.1}, "spread_in_decades": 1.5}]}, {"of": "From the adsorbed complex over the saddle. The molecule can desorb instead, so this doesn't rank gases by how readily they react.", "rates": [{"celsius": 25, "log10_per_second": {"r²SCAN+rVV10": -6.0, "CCSD(T) on a cluster": -8.4, "HSE06-D3(BJ)": -6.8, "rev-vdW-DF2": -4.5, "RPBE": null, "ωB97M-V on a cluster": -8.2}, "spread_in_decades": 3.9}, {"celsius": 250, "log10_per_second": {"r²SCAN+rVV10": 1.6, "CCSD(T) on a cluster": null, "HSE06-D3(BJ)": null, "rev-vdW-DF2": 2.4, "RPBE": null, "ωB97M-V on a cluster": 0.3}}]}, {"of": "Backwards from the path's end over the saddle. The molecule can desorb instead, so this doesn't rank gases by how readily they react.", "rates": [{"celsius": 25, "log10_per_second": {"r²SCAN+rVV10": -21.3, "CCSD(T) on a cluster": -25.3, "HSE06-D3(BJ)": -20.7, "rev-vdW-DF2": -18.2, "RPBE": null, "ωB97M-V on a cluster": -23.9}, "spread_in_decades": 7.1}, {"celsius": 250, "log10_per_second": {"r²SCAN+rVV10": -7.2, "CCSD(T) on a cluster": -9.5, "HSE06-D3(BJ)": -6.9, "rev-vdW-DF2": -5.5, "RPBE": null, "ωB97M-V on a cluster": -8.7}, "spread_in_decades": 4.0}]}]}, "notes": ["A separate search over sites and conformers found no product of this equation alone that lies more than 0.05 eV below this path's."], "states": {"about": "All of these are r²SCAN+rVV10's, unless a key names another method. An atom's number is its place in the cell, and a bonded neighbour is any atom within about 1.3 times the sum of the covalent radii, which at a saddle can be a mere contact. Energies count from the surface before the step, with any arriving gas far away. An imaginary wavenumber is from DFT's curvature along a direction that the optimiser's model gave, so its size is roughly a lower limit. Stiff vibrations are the harmonic ones above 1300 cm⁻¹, of the atoms around the reacting bonds alone. A slab's gap and edges are those of the whole thin slab at its k-points, surface states and underside included, so they aren't the material's own. Those points omit Γ, so they can overstate even the slab's gap, and serve only to compare states. Where a molecule has no bound empty level, its LUMO is a state of its box. The dipole is the whole cell's, and is positive where its positive end is on top. Bader's charges are left out where their basins were doubtful, and on a slab with covalent bonds between like atoms, where their signs can mislead. Hirshfeld's are on another scale, and are usually several times smaller. ", "in_order": [{"state": "the surface before the step", "is": "a minimum", "lengths_Å": {"Si72–Ge46": 2.36}, "stiff_vibrations_per_cm": [2226], "bonded_neighbours_Å": {"Ge46": "Si72 2.36, Ge39 2.44, Ge37 2.44, Ge40 2.44", "Si72": "H73 1.48, F75 1.59, F74 1.59, Ge46 2.36"}, "hirshfeld_charges_e": {"Ge46": -0.02, "Si72": 0.41}, "gap_eV": {"r²SCAN+rVV10": 1.48, "HSE06-D3(BJ)": 1.82}, "band_edges_from_the_vacuum_eV": {"r²SCAN+rVV10": {"highest_filled": -4.89, "lowest_empty": -3.41}, "HSE06-D3(BJ)": {"highest_filled": -5.07, "lowest_empty": -3.26}}, "dipole_e_Å": -0.14}, {"state": "the arriving gas", "is": "a molecule of H₂O", "lengths_Å": {"O76–H77": 0.96}, "stiff_vibrations_per_cm": [1629, 3778, 3882], "bonded_neighbours_Å": {"O76": "H77 0.96, H78 0.96", "H77": "O76 0.96"}, "hirshfeld_charges_e": {"O76": -0.31, "H77": 0.15}, "homo_lumo_gap_eV": {"r²SCAN+rVV10": 7.19, "HSE06-D3(BJ)": 7.95}}, {"state": "the adsorbed complex", "is": "a minimum off the path, the lowest that was found with the gas whole, which may lie at another site", "energy_eV": -0.28, "lengths_Å": {"O76–H77": 0.97, "O76–Si72": 2.52, "H78–H71": 1.82}, "stiff_vibrations_per_cm": [1609, 2269, 3647, 3744], "bonded_neighbours_Å": {"H71": "Ge54 1.56", "Si72": "H73 1.47, F74 1.60, F75 1.62, Ge46 2.38", "O76": "H77 0.97, H78 0.97", "H77": "O76 0.97", "H78": "O76 0.97"}, "hirshfeld_charges_e": {"H71": -0.06, "Si72": 0.39, "O76": -0.23, "H77": 0.14, "H78": 0.13}, "gap_eV": {"r²SCAN+rVV10": 1.48, "HSE06-D3(BJ)": 1.82}, "dipole_e_Å": -0.21}, {"state": "the path's start", "is": "a minimum", "energy_eV": -0.14, "lengths_Å": {"Si72–O76": 2.8, "Ge46–H77": 3.86, "O76–H77": 0.96, "Si72–Ge46": 2.37}}, {"state": "the saddle", "is": "a saddle", "energy_eV": 0.82, "lengths_Å": {"Si72–O76": 1.78, "Ge46–H77": 2.2, "O76–H77": 1.02, "Si72–Ge46": 3.03}, "angles_deg": {"H77–O76–Si72": 101, "Ge46–Si72–O76": 73, "O76–H77–Ge46": 137, "Si72–Ge46–H77": 47}, "stiff_vibrations_per_cm": [1459, 2320, 2737, 3093], "bonded_neighbours_Å": {"Ge46": "Ge40 2.45, Ge39 2.46, Ge37 2.49", "Si72": "H73 1.46, F74 1.57, F75 1.59, O76 1.78", "O76": "H78 1.00, H77 1.02, Si72 1.78", "H77": "O76 1.02"}, "hirshfeld_charges_e": {"Ge46": -0.08, "Si72": 0.53, "O76": -0.12, "H77": 0.11}, "gap_eV": {"r²SCAN+rVV10": 1.45, "HSE06-D3(BJ)": 1.78}, "dipole_e_Å": 0.05}, {"state": "the path's end", "is": "a minimum", "energy_eV": -1.08, "lengths_Å": {"Si72–O76": 1.61, "Ge46–H77": 1.54, "O76–H77": 2.94, "Si72–Ge46": 4.29}, "stiff_vibrations_per_cm": [2076, 2304, 3708], "bonded_neighbours_Å": {"Ge46": "H77 1.54, Ge40 2.43, Ge39 2.43, Ge37 2.44", "Si72": "H73 1.47, F74 1.58, F75 1.58, O76 1.61", "O76": "H78 0.97, Si72 1.61", "H77": "Ge46 1.54"}, "hirshfeld_charges_e": {"Ge46": 0.06, "Si72": 0.55, "O76": -0.28, "H77": -0.06}, "gap_eV": {"r²SCAN+rVV10": 1.48, "HSE06-D3(BJ)": 1.82}, "dipole_e_Å": -0.34}, {"state": "the surface after the step", "is": "a minimum", "lengths_Å": {"Ge46–H77": 1.54}, "stiff_vibrations_per_cm": [2037], "bonded_neighbours_Å": {"Ge46": "H77 1.54, Ge39 2.44, Ge40 2.44, Ge37 2.44", "H77": "Ge46 1.54"}, "hirshfeld_charges_e": {"Ge46": 0.05, "H77": -0.06}, "gap_eV": {"r²SCAN+rVV10": 1.49, "HSE06-D3(BJ)": 1.82}, "band_edges_from_the_vacuum_eV": {"r²SCAN+rVV10": {"highest_filled": -4.69, "lowest_empty": -3.2}, "HSE06-D3(BJ)": {"highest_filled": -4.87, "lowest_empty": -3.05}}, "dipole_e_Å": 0.0}, {"state": "the leaving gas", "is": "a molecule of SiH₂OF₂", "lengths_Å": {"Si72–O76": 1.61}, "stiff_vibrations_per_cm": [2348, 3852], "bonded_neighbours_Å": {"Si72": "H73 1.46, F74 1.58, F75 1.58, O76 1.61", "O76": "H78 0.96, Si72 1.61"}, "hirshfeld_charges_e": {"Si72": 0.57, "O76": -0.29}, "homo_lumo_gap_eV": {"r²SCAN+rVV10": 8.56, "HSE06-D3(BJ)": 9.32}}]}, "structures": {"about": "Positions in Å of the reacting groups and the atoms that hold them, with the vacuum along +z. The minima and saddles are r²SCAN+rVV10's. The slab is periodic in its plane, so two bonded atoms may be printed a cell apart.", "the path's start": "Ge37 2.00 8.07 14.12; Ge39 4.00 4.62 14.05; Ge40 5.99 8.07 14.05; Ge46 4.00 6.92 14.90; Si72 4.49 6.64 17.21; H73 5.76 5.88 17.28; F74 4.79 8.00 17.98; F75 3.44 5.74 17.99; O76 2.10 8.04 17.65; H77 1.95 8.97 17.44; H78 1.25 7.61 17.51", "the saddle": "Ge37 2.11 8.04 14.04; Ge39 4.01 4.69 14.09; Ge40 5.97 8.06 14.09; Ge46 4.06 6.93 15.12; Si72 3.47 6.13 17.98; H73 3.73 4.85 17.31; F74 4.69 6.98 18.49; F75 2.69 5.69 19.29; O76 2.23 7.30 17.50; H77 2.61 7.64 16.62; H78 1.28 7.02 17.30", "the path's end": "Ge37 2.01 8.09 14.10; Ge39 4.00 4.62 14.04; Ge40 6.01 8.09 14.04; Ge46 4.02 6.92 14.83; Si72 2.75 7.14 18.92; H73 2.85 5.73 18.53; F74 4.19 7.80 18.97; F75 2.18 7.20 20.39; O76 1.87 8.04 17.92; H77 4.09 6.90 16.37; H78 1.10 7.66 17.48"}, "run_times": ["relaxations with the learned potential PET-MAD and D3(BJ) (75 atoms): 23 s on 8 vCPUs (Intel Xeon).", "search for the step's paths with the learned potential PET-MAD and D3(BJ) (78 atoms): 3,767 s on 16 vCPUs (AMD EPYC).", "starts for a second search with the learned potential PET-MAD and D3(BJ) (78 atoms): 307 s on 8 vCPUs (AMD EPYC).", "searches for saddles and their ends with a learned potential, and not DFT (78 atoms): 90 s on one shared H100.", "single points on a second search's paths with the learned potential PET-MAD and D3(BJ) (78 atoms): 76 s on 4 vCPUs (Intel Xeon).", "search for the lowest product with the learned potential PET-MAD and D3(BJ) (78 atoms): 73 s on 16 vCPUs (Intel Xeon).", "first guesses at the step's saddles with the learned potential PET-MAD and D3(BJ) (78 atoms): 273 s on 16 vCPUs (AMD EPYC).", "relaxations with a learned potential, and not DFT (72 atoms): 12 s on one shared H100.", "checks of the proposed structures with the learned potential PET-MAD and D3(BJ) (78 atoms): 52 s on 8 vCPUs (AMD EPYC).", "single points of a molecule or a capped cluster in HSE06-D3(BJ), ωB97M-V, r²SCAN+rVV10, in a triple-zeta basis, in PySCF, 4 runs (3 to 17 atoms): 12 to 208 s each on 8 vCPUs (AMD EPYC, Intel Xeon).", "CCSD(T) of a molecule or a capped cluster in a triple-zeta basis, with MP2 in a quadruple-zeta one, in PySCF, 2 runs (14 to 17 atoms): 380 to 1,411 s each on 16 vCPUs (AMD EPYC, Intel Xeon).", "CCSD(T) of a molecule or a capped cluster in a triple-zeta basis, with MP2 in a quadruple-zeta one, in PySCF, 2 runs (3 to 6 atoms): 6 to 31 s each on 8 vCPUs (AMD EPYC).", "single points of a molecule or a capped cluster in HSE06-D3(BJ), ωB97M-V, r²SCAN+rVV10, in a triple-zeta basis, in PySCF, 3 runs (20 atoms): 139 to 152 s each on 16 vCPUs (AMD EPYC, Intel Xeon).", "CCSD(T) of a molecule or a capped cluster in a triple-zeta basis, with MP2 in a quadruple-zeta one, in PySCF, in which at least one calculation stopped for want of memory, 3 runs (20 atoms): 73 to 88 s each on 16 vCPUs (AMD EPYC, Intel Xeon).", "CCSD(T) of a molecule or a capped cluster in a triple-zeta basis, with MP2 in a quadruple-zeta one, in PySCF, 3 runs (20 atoms): 2,014 to 2,918 s each on 32 vCPUs (AMD EPYC, Intel Xeon)."]}